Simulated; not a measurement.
{"formula": "ZnScNpO6", "space_group": "P-31c", "property": "effective masses", "method": {"name": "r²SCAN without spin–orbit coupling or phonons, as the bare bands' conductivity masses, averaged over each edge's carriers at 300 K", "program": "The DFT code and BoltzTraP2 26.3.1"}, "notes": ["A carrier's mass is the harmonic mean over directions.", "The distance to the next band is the least at one k-point, among the states within 0.1 eV of the edge.", "Values are capped at 50 mₑ. A heavier mass is only rough, and the interpolation's noise can make it far too light.", "In reality an actinide's 5f bands are much changed by spin–orbit coupling and by correlation, which are left out, so the figures for any edge that is made of them are only a rough guide.", "Coordinates of k are in the reciprocal axes of the conventional cell.", "The remaining notes are on the crystal's structure and ground state.", "Where empty 5f levels set the gap, that in r²SCAN can be far narrower than a hybrid functional's, and we haven't tested it against measurement.", "With spin–orbit coupling a gap in r²SCAN is usually too narrow, so it needn't be nearer the real one than the gap without."], "caution": "Some of these results are doubtful; see the notes after them.", "structure": {"cell": {"a": 5.222, "c": 9.269}, "sites": [["Zn", "2c", "1/3", "2/3", 0.25], ["Sc", "2b", 0, 0, 0], ["Np", "2d", "2/3", "1/3", 0.25], ["O", "12i", 0.0124, 0.3423, 0.6306]], "relaxed_in": "r²SCAN", "starting_structure": "a calculated one from the Alexandria database"}, "values": {"electron_mass_mₑ": "over 50", "electron_masses_by_direction_mₑ": {"in the ab plane": "over 50", "along c": "over 50"}, "electron_density_of_states_mass_mₑ": "over 50", "conduction_bottom_at": "Γ", "distance_to_the_next_conduction_band_eV": 0.0, "hole_mass_mₑ": 2.9, "hole_masses_by_direction_mₑ": {"in the ab plane": 2.9, "along c": 2.8}, "hole_density_of_states_mass_mₑ": 4.7, "effective_density_of_valence_states_at_300_K_per_cm3": 2.6e+20, "valence_top_at": "near k = (0.34, 0.31, 0.2)", "distance_to_the_next_valence_band_eV": 0.07}, "ground_state": {"method": "r²SCAN", "program": "dft", "energy_above_hull_meV_per_atom": 111, "magnetic_order": "none"}, "notes_on_the_results": {"notes": ["Electrons, whose edge lies at Γ: 350 mₑ in the ab plane and 1900 along c, with a harmonic mean of 480. Their density-of-states mass, with all bands and valleys, is 62 mₑ. Two bands meet at the edge, to within 5 meV.", "The gap of these bands, 0.99 eV, is well under HSE06's with spin–orbit coupling, 2.44, so their edges may be other states than the real ones, or have other shapes."], "on_the_method": {"known_error": "We have no test on bands as narrow as its electrons', whose masses depend strongly on the functional, and whose real carriers often hop as small polarons."}}, "run_times": {"this_property": ["r²SCAN single point with band energies, 2 runs (18 atoms, 48 k-points): 17 s (bands at 2 k-points) and 33 s (bands at 40 k-points) on 4 vCPUs (Intel Xeon).", "r²SCAN single point with band energies, 4 runs (18 atoms, 48 k-points): from 12 s (bands at 63 k-points) to 54 s (bands at 320 k-points) on 16 vCPUs (Intel Xeon), summing to 2.1 min.", "BoltzTraP2, band interpolation and Boltzmann transport (18 atoms, 6 bands, 296 irreducible k-points): 6 s on 4 vCPUs (Intel Xeon).", "Together these used 38 vCPU-minutes."]}}